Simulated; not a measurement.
{"formula": "LiSnF5", "space_group": "C2/c", "property": "spin–orbit splittings at the band edges", "method": {"name": "r²SCAN with spin–orbit coupling", "program": "dft", "known_error": "In our tests on 11 semiconductors with no atom heavier than tellurium, r²SCAN's split-off energies were typically 5% under the measured ones (in Carrier and Wei, arXiv:cond-mat/0403409), while its gaps are usually too narrow, and its spin splittings have had only one test against measurement (Sakano et al., arXiv:1205.3005)."}, "notes": ["The bands, and so the gap, were made self-consistent with spin–orbit coupling, with no atom moved.", "The crystal has an inversion, which with time reversal keeps every level twofold, so no band's spins are split.", "The remaining notes are on the crystal's structure and ground state.", "The gap of a halide in r²SCAN is typically 25 to 35% too narrow, by our tests."], "structure": {"cell": {"a": 8.201, "b": 7.079, "c": 7.886, "beta": 119.65}, "sites": [["Li", "4e", 0, 0.4248, 0.25], ["Sn", "4a", 0, 0, 0], ["F", "4e", 0, 0.9208, 0.25], ["F", "8f", 0.0381, 0.2612, 0.453], ["F", "8f", 0.231, 0.4583, 0.8512]], "relaxed_in": "r²SCAN", "starting_structure": "a calculated one from the Alexandria database"}, "values": {"r²SCAN_gap_without_the_coupling_eV": 5.78, "r²SCAN_gap_with_the_coupling_eV": 5.79, "valence_top_at": "Γ", "conduction_bottom_at": "Γ", "valence_spin_splitting_meV": 0, "valence_spin_splitting_coefficient_α_eV_Å": 0, "conduction_spin_splitting_meV": 0, "conduction_spin_splitting_coefficient_α_eV_Å": 0}, "ground_state": {"method": "r²SCAN", "program": "dft", "energy_above_hull_meV_per_atom": 8, "magnetic_order": "none"}, "notes_on_the_results": {"notes": ["Without the coupling, neither edge is a threefold level that lies clear of the other bands, so no split-off energy is given."]}, "run_times": {"this_property": ["r²SCAN+SOC single point with band energies (14 atoms, 63 k-points, with a search for the band edges over many further k-points): 16 s on 16 vCPUs (AMD EPYC)."]}}